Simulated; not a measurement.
{"property": "hyperfine couplings of a paramagnetic defect, as ESR and ENDOR would see them", "host": "α-quartz SiO₂", "formula": "SiO2", "defect": "Sn on a site of Si next to a vacancy of O", "symbol": "Sn_Si–v_O", "charge": -1, "spin_S": "1/2", "method": "Every coupling is calculated by DFT, and not measured, in the plane-wave PAW program VASP 6.6.1 (a patched build), with the tensors as in Szász, Hornos, Marsman and Gali (Phys. Rev. B 88, 075202). Each is under its method's name: the screened hybrid HSE06; DD-PBE0, an unscreened hybrid with a share of 1/ε∞ = 0.417 of exact exchange (with ε∞ from r²SCAN in our DFT code); the meta-GGA r²SCAN; or the GGA PBEsol. With less exact exchange a trapped carrier tends to spread further. The cell has 144 sites, on r²SCAN's lattice from our DFT code, with the Γ point alone, a cutoff of 400 eV and the PAW files O, Si_GW and Sn_d_GW. The starting structure and the spin came from an earlier search over sites, shapes and spins, in r²SCAN and HSE06 in our DFT code. HSE06 relaxed it at that spin, aiming at forces under 0.05 eV/Å. Each method was then made self-consistent at that one structure and spin, from HSE06's orbitals. The contact term includes VASP's perturbative term for the core's polarisation at O, which VASP finds with a GGA's potential in every method. It leaves out the frozen core's polarisation at Si and Sn. The calculation is scalar-relativistic, with no spin–orbit coupling, and so has no g shift and no orbital term. It has no vibrations either. Nuclear spins, moments and abundances are from EasySpin's table, after Stone (IAEA INDC(NDS)-0658 and 0650).", "lab_check": "For nuclei other than transition-metal guests' own, the method passed its check against 73 measured couplings of 45 centres: HSE06's median error in a coupling's size was 7%, with 65 within 30%. DD-PBE0's was 7%, r²SCAN's 10% and PBEsol's 19%. HSE06's median error in 16 measured quadrupole couplings' sizes was 8%, and 58 of 71 centres had the point group of their source's model. Signs weren't checked, and many of the measured values were read from abstracts or from others' tables. Another 8 measured centres have no finished calculation.", "known_error": "In tests in HSE06 on a few centres, the largest coupling of the atom with the most spin changed by up to 7% in a cell twice as large (5 centres, in SiC, AlN, Si₃N₄ and HfO₂), by up to 3% with a higher cutoff and finer grids (9 centres), and by under 1% when relaxed further (10). In the first two of those tests, weaker couplings changed by up to 11% and 6%. All of those were at the Γ point. For five more centres in smaller cells of InGaZnO₄, In₂O₃ and ZnO, three of them at a mean-value point, the higher cutoff and finer grids changed none by over 4%. In narrower gaps the spin reaches further, and the errors are larger: for Se⁺ in Si, in PBEsol, 512 sites on a mesh changed the nearest Si's coupling by about 20%, and a weaker one by over a factor of two. Each PAW file was tested on a few small radicals or free ions, against all-electron X2C in PySCF in the same functional, with the coupling's operator by our own code. Each isotope below has VASP's error in a for the worst test with s-like spin, and for the worst with pure p or d spin, whose a comes from polarisation alone, where there was such a test. Those errors are percentages of the all-electron HSE06 value, and a positive one lies on the side away from zero. With p or d spin, much of r²SCAN's and PBEsol's difference from HSE06 in a is this error in the core's treatment, so b and the atoms' spins compare the functionals more fairly. The field gradients weren't tested in that way. Quadrupole couplings of B, Zn, Ga, Ge and In may be somewhat off. Searching 61 defects again, with three times the random moves, found a lower state at 7 of their 183 stable charges (4%).", "definitions": "Couplings are for H = S·A·I, with the state's whole spin S, and include the sign of the isotope's magnetic moment. The isotropic part a is the contact term. The axial part b is half of the dipolar principal value of largest size, so an axial tensor has a + 2b along its axis and a − b across it. At g = 2, 28.0 MHz splits a line by 1 mT. Vzz is the electric field gradient's principal value of largest size, and η is |Vxx − Vyy|/|Vzz|. In the methods other than HSE06, b and Vzz are from the principal values whose axes lie nearest to HSE06's. An atom's spin is the net spin, in electrons, of all the space that is nearer to it than to any other atom, so a vacancy's is shared among its neighbours. The parts by angular momentum are those within its PAW sphere, which misses much of a diffuse orbital and can take in some of a neighbour's. Places are in Å from the defect's middle. They and the axes are in the Cartesian frame of the primitive cell below. A small v is a vacancy.", "structure_in_HSE06": {"in_words": "One Sn lies 0.65 Å from a 4-fold site of Si, with 3 O at 2.02 to 2.04 Å. A 2-fold site of O is empty, 1.08 Å from the Sn.", "atoms_as_element_x_y_z_spin": ["Sn 0.29 -0.38 0.25 0.35", "Si -1.35 0.88 -1.48 0.31", "O -0.73 -1.42 1.66 0.03", "O 0.26 -2.00 -0.97 0.01", "O 2.15 -1.00 0.80 0.10"]}, "spin_on_all_atoms_by_element": {"HSE06": {"O": 0.32, "Si": 0.33, "Sn": 0.35}, "DD-PBE0": {"O": 0.31, "Si": 0.33, "Sn": 0.36}, "r²SCAN": {"O": 0.32, "Si": 0.34, "Sn": 0.34}, "PBEsol": {"O": 0.34, "Si": 0.33, "Sn": 0.33}}, "isotopes": {"¹¹⁹Sn": {"I": "1/2", "γ/2π_MHz/T": -15.966, "natural_abundance_percent": 8.59, "tests_on_radicals": {"with s-like spin": {"all_electron_a_in_HSE06_MHz": -4108, "VASP's_error_percent": {"HSE06": -2, "r²SCAN": -3, "PBEsol": 4}}, "with pure p spin": {"all_electron_a_in_HSE06_MHz": -1134, "VASP's_error_percent": {"HSE06": -9, "r²SCAN": -22, "PBEsol": 8}}, "VASP's_error_in_b_in_HSE06_percent": 0}}, "²⁹Si": {"I": "1/2", "γ/2π_MHz/T": -8.465, "natural_abundance_percent": 4.6832, "tests_on_radicals": {"with s-like spin": {"all_electron_a_in_HSE06_MHz": -416, "VASP's_error_percent": {"HSE06": 1, "r²SCAN": -5, "PBEsol": 2}}, "with pure p spin": {"all_electron_a_in_HSE06_MHz": -145, "VASP's_error_percent": {"HSE06": 3, "r²SCAN": -15, "PBEsol": 8}}, "VASP's_error_in_b_in_HSE06_percent": -1}}, "¹⁷O": {"I": "5/2", "γ/2π_MHz/T": -5.774, "Q_barn": -0.0256, "natural_abundance_percent": 0.038, "tests_on_radicals": {"with s-like spin": {"all_electron_a_in_HSE06_MHz": -275, "VASP's_error_percent": {"HSE06": 3, "r²SCAN": 15, "PBEsol": 6}}, "with pure p spin": {"all_electron_a_in_HSE06_MHz": -58.8, "VASP's_error_percent": {"HSE06": 5, "r²SCAN": 69, "PBEsol": 19}}, "VASP's_error_in_b_in_HSE06_percent": 2}}}, "about_the_shells": "No symmetry was imposed on the runs. The approximate point group has those of the crystal's operations that keep the nearby atoms within 0.07 Å (0.2 Å in a flexible network, if its bonds match), and the main spins and their couplings within 15%, in HSE06 or on a mesh if one was run. Spins and tensors are averaged over it, since the supercell and its k-point often have less symmetry than the defect. Where they split like nuclei by more than that, the group found is too low. A shell is the nuclei of one element that lie about as far from the defect's middle and whose principal values match within about 5% of the largest, by symmetry or by chance. Its values are their mean, and its place, neighbours and axis are those of one of them. Only the defect's own atoms, those with the most spin and the most strongly coupled are given, and none that lies nearly as close to the defect's image in the next cell. The values are for one frozen structure, whose spin can be gathered on fewer atoms than ESR finds. A real centre that hops or tunnels between like distortions shows their average, and one on another of the host's sites may differ.", "approximate_point_group": "C1", "shells": [{"nucleus": "¹¹⁹Sn", "count": 1, "role": "the defect's own and the one with the most spin in HSE06", "place_Å": "0.29 -0.38 0.25", "neighbours": "3 O at 2.02 to 2.04 Å", "spin_on_each_atom": {"HSE06": 0.351, "DD-PBE0": 0.361, "r²SCAN": 0.339, "PBEsol": 0.33}, "spin_in_its_sphere_in_HSE06": {"s": 0.168, "p": 0.091, "d": 0.028, "f": 0.004}, "isotropic_a_MHz": {"HSE06": -8143, "DD-PBE0": -8189, "r²SCAN": -8244, "PBEsol": -7900}, "axial_b_MHz": {"HSE06": -219, "DD-PBE0": -238, "r²SCAN": -215, "PBEsol": -184}, "principal_values_in_HSE06_MHz": [-8581, -7964, -7886], "axis_of_b_in_HSE06": "0.43 0.79 0.43"}, {"nucleus": "²⁹Si", "count": 1, "place_Å": "-1.35 0.88 -1.48", "from_the_nearest_atom_with_the_most_spin_Å": 2.7, "neighbours": "3 O at 1.63 to 1.64 Å", "spin_on_each_atom": {"HSE06": 0.307, "DD-PBE0": 0.309, "r²SCAN": 0.317, "PBEsol": 0.299}, "spin_in_its_sphere_in_HSE06": {"s": 0.086, "p": 0.087, "d": 0.008}, "isotropic_a_MHz": {"HSE06": -816, "DD-PBE0": -822, "r²SCAN": -836, "PBEsol": -795}, "axial_b_MHz": {"HSE06": -30.9, "DD-PBE0": -32.0, "r²SCAN": -31.8, "PBEsol": -28.3}, "principal_values_in_HSE06_MHz": [-877, -786, -783], "axis_of_b_in_HSE06": "-0.43 0.66 -0.61"}, {"nucleus": "¹⁷O", "count": 1, "place_Å": "2.15 -1.00 0.80", "from_the_nearest_atom_with_the_most_spin_Å": 2.04, "neighbours": "1 Si at 1.57 Å and 1 Sn at 2.04 Å", "spin_on_each_atom": {"HSE06": 0.1, "DD-PBE0": 0.098, "r²SCAN": 0.1, "PBEsol": 0.104}, "spin_in_its_sphere_in_HSE06": {"s": 0.013, "p": 0.069}, "isotropic_a_MHz": {"HSE06": -119, "DD-PBE0": -124, "r²SCAN": -121, "PBEsol": -115}, "core's_part_of_a_in_HSE06_MHz": 9.9, "axial_b_MHz": {"HSE06": -14.0, "DD-PBE0": -13.9, "r²SCAN": -14.1, "PBEsol": -14.0}, "principal_values_in_HSE06_MHz": [-147, -106, -105], "axis_of_b_in_HSE06": "0.79 -0.61 0.02", "quadrupole_coupling_eQVzz/h_MHz": {"HSE06": -4.14, "DD-PBE0": -4.18, "r²SCAN": -3.9, "PBEsol": -3.96}, "η_in_HSE06": 0.56}, {"nucleus": "¹⁷O", "count": 1, "place_Å": "-2.41 -0.02 -2.34", "from_the_nearest_atom_with_the_most_spin_Å": 3.76, "neighbours": "2 Si at 1.61 to 1.63 Å", "spin_on_each_atom": {"HSE06": 0.056, "DD-PBE0": 0.055, "r²SCAN": 0.059, "PBEsol": 0.059}, "spin_in_its_sphere_in_HSE06": {"s": 0.006, "p": 0.037}, "isotropic_a_MHz": {"HSE06": -54.6, "DD-PBE0": -54.8, "r²SCAN": -59.8, "PBEsol": -54.5}, "core's_part_of_a_in_HSE06_MHz": 6.01, "axial_b_MHz": {"HSE06": -8.69, "DD-PBE0": -8.64, "r²SCAN": -9.26, "PBEsol": -8.66}, "principal_values_in_HSE06_MHz": [-72.0, -46.4, -45.4], "axis_of_b_in_HSE06": "0.70 -0.12 0.70", "quadrupole_coupling_eQVzz/h_MHz": {"HSE06": -4.76, "DD-PBE0": -4.86, "r²SCAN": -4.5, "PBEsol": -4.49}, "η_in_HSE06": 0.38}, {"nucleus": "¹⁷O", "count": 1, "place_Å": "-0.73 -1.42 1.66", "from_the_nearest_atom_with_the_most_spin_Å": 2.02, "neighbours": "1 Si at 1.58 Å and 1 Sn at 2.02 Å", "spin_on_each_atom": {"HSE06": 0.027, "DD-PBE0": 0.026, "r²SCAN": 0.026, "PBEsol": 0.029}, "spin_in_its_sphere_in_HSE06": {"s": 0.003, "p": 0.017}, "isotropic_a_MHz": {"HSE06": -28.3, "DD-PBE0": -28.1, "r²SCAN": -28.2, "PBEsol": -29.0}, "core's_part_of_a_in_HSE06_MHz": 2.56, "axial_b_MHz": {"HSE06": -4.3, "DD-PBE0": -4.32, "r²SCAN": -4.3, "PBEsol": -4.24}, "principal_values_in_HSE06_MHz": [-36.9, -24.4, -23.6], "axis_of_b_in_HSE06": "0.55 0.83 -0.12", "quadrupole_coupling_eQVzz/h_MHz": {"HSE06": -4.41, "DD-PBE0": -4.46, "r²SCAN": -4.16, "PBEsol": -4.24}, "η_in_HSE06": 0.6}, {"nucleus": "¹⁷O", "count": 1, "place_Å": "-0.34 1.60 -2.57", "from_the_nearest_atom_with_the_most_spin_Å": 3.5, "neighbours": "2 Si at 1.60 to 1.64 Å", "spin_on_each_atom": {"HSE06": 0.014, "DD-PBE0": 0.013, "r²SCAN": 0.013, "PBEsol": 0.016}, "spin_in_its_sphere_in_HSE06": {"s": 0.003, "p": 0.007}, "isotropic_a_MHz": {"HSE06": -32.4, "DD-PBE0": -30.5, "r²SCAN": -33.0, "PBEsol": -35.9}, "core's_part_of_a_in_HSE06_MHz": 0.68, "axial_b_MHz": {"HSE06": -2.16, "DD-PBE0": -2.11, "r²SCAN": -2.21, "PBEsol": -2.21}, "principal_values_in_HSE06_MHz": [-36.7, -30.4, -30.1], "axis_of_b_in_HSE06": "0.27 0.68 -0.68", "quadrupole_coupling_eQVzz/h_MHz": {"HSE06": -5.42, "DD-PBE0": -5.51, "r²SCAN": -5.18, "PBEsol": -5.13}, "η_in_HSE06": 0.13}, {"nucleus": "¹⁷O", "count": 1, "place_Å": "-2.23 2.07 -0.78", "from_the_nearest_atom_with_the_most_spin_Å": 3.66, "neighbours": "2 Si at 1.61 to 1.64 Å", "spin_on_each_atom": {"HSE06": 0.019, "DD-PBE0": 0.018, "r²SCAN": 0.018, "PBEsol": 0.021}, "spin_in_its_sphere_in_HSE06": {"s": 0.003, "p": 0.012}, "isotropic_a_MHz": {"HSE06": -26.1, "DD-PBE0": -25.1, "r²SCAN": -27.3, "PBEsol": -27.9}, "core's_part_of_a_in_HSE06_MHz": 1.83, "axial_b_MHz": {"HSE06": -3.25, "DD-PBE0": -3.15, "r²SCAN": -3.27, "PBEsol": -3.33}, "principal_values_in_HSE06_MHz": [-32.6, -23.1, -22.6], "axis_of_b_in_HSE06": "-0.49 0.86 -0.10", "quadrupole_coupling_eQVzz/h_MHz": {"HSE06": -5.18, "DD-PBE0": -5.29, "r²SCAN": -4.91, "PBEsol": -4.89}, "η_in_HSE06": 0.27}, {"nucleus": "¹⁷O", "count": 1, "place_Å": "-0.31 1.64 2.86", "from_the_nearest_atom_with_the_most_spin_Å": 3.35, "neighbours": "2 Si at 1.61 to 1.62 Å", "spin_on_each_atom": {"HSE06": 0.027, "DD-PBE0": 0.028, "r²SCAN": 0.027, "PBEsol": 0.027}, "spin_in_its_sphere_in_HSE06": {"s": 0.002, "p": 0.005}, "isotropic_a_MHz": {"HSE06": -15.4, "DD-PBE0": -15.6, "r²SCAN": -17.6, "PBEsol": -15.9}, "core's_part_of_a_in_HSE06_MHz": 0.7, "axial_b_MHz": {"HSE06": -1.38, "DD-PBE0": -1.45, "r²SCAN": -1.58, "PBEsol": -1.24}, "principal_values_in_HSE06_MHz": [-18.2, -14.1, -14.0], "axis_of_b_in_HSE06": "-0.24 0.54 0.81", "quadrupole_coupling_eQVzz/h_MHz": {"HSE06": -5.59, "DD-PBE0": -5.69, "r²SCAN": -5.37, "PBEsol": -5.3}, "η_in_HSE06": 0.16}], "agreement_between_methods": {"about": "Each is against HSE06. The overlap is 1 − Σ|s − s′|/Σ(|s| + |s′|) over all atoms, and is 1 where their spins are the same. The counts and the mean are over the shells above that have a principal value of 5 MHz or more in HSE06, and the mean is of the changes' sizes, in the principal value whose axis lies nearest to that of HSE06's largest.", "DD-PBE0": {"overlap_of_the_atoms'_spins": 0.99, "shells_with_the_same_sign_of_a": "8 of 8", "same_strongest_shell": true, "mean_change_in_the_largest_principal_value_percent": 2}, "r²SCAN": {"overlap_of_the_atoms'_spins": 0.98, "shells_with_the_same_sign_of_a": "8 of 8", "same_strongest_shell": true, "mean_change_in_the_largest_principal_value_percent": 4}, "PBEsol": {"overlap_of_the_atoms'_spins": 0.97, "shells_with_the_same_sign_of_a": "8 of 8", "same_strongest_shell": true, "mean_change_in_the_largest_principal_value_percent": 4}}, "host_crystal": {"space_group": "P3_221", "primitive_cell_Å": ["4.9192 0.0000 0.0000", "-2.4596 4.2602 0.0000", "0.0000 0.0000 5.4160"], "supercell_matrix": [[-2, 1, 0], [-2, -3, 0], [2, 1, 2]], "nearest_image_Å": 13}, "run_times": ["a rough start in PBEsol or PBEsol+U, an HSE06 relaxation, and the couplings in HSE06 and then in the three other methods, in VASP (143 atoms): 3,245 s on 16 vCPUs (Intel Xeon)."]}